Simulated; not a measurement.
{"formula": "BaAuSn2", "space_group": "Cmcm", "property": "plasma frequency and Fermi velocity", "method": {"name": "r²SCAN", "program": "The DFT code and BoltzTraP2 26.3.1", "known_error": "In our tests on 28 metals, its plasma frequencies missed the measured ones by 13% in the median and were mostly too high, most of all in the magnets Fe and FeSn, at 1.7 and 2.6 times the measured."}, "notes": ["BoltzTraP2 interpolated the bands from 2800 irreducible k-points. The sums over the Fermi surface are at 300 K, without spin–orbit coupling. The plasma frequency is Drude's, unscreened. All electrons are taken to have one mean free path λ, which isn't calculated. Correlations that make electrons heavier are left out."], "structure": {"cell": {"a": 4.932, "b": 19.897, "c": 4.797}, "sites": [["Ba", "4c", 0, 0.1085, 0.25], ["Au", "4c", 0, 0.3224, 0.25], ["Sn", "4c", 0, 0.4599, 0.25], ["Sn", "4c", 0, 0.7503, 0.25]], "relaxed_in": "r²SCAN", "starting_structure": "a calculated one from the Alexandria database"}, "values": {"plasma_frequency_eV": 3.91, "rms_fermi_velocity_1e5_m_per_s": 7.1, "resistivity_times_mean_free_path_1e-16_ohm_m2": 23.9, "lowest_plasma_frequency_eV": 2.28, "highest_plasma_frequency_eV": 4.65, "resistivity_times_mean_free_path_along_best_axis_1e-16_ohm_m2": 17.1, "resistivity_times_mean_free_path_along_worst_axis_1e-16_ohm_m2": 61.3}, "ground_state": {"method": "r²SCAN", "program": "dft", "energy_above_hull_meV_per_atom": 0, "magnetic_order": "none"}, "notes_on_the_results": {"notes": ["The plasma frequency is 4.65 eV along c, 4.35 along a and 2.28 along b, with a root mean square of 3.91. On their own k-mesh, these sums have 0.34 states per eV and atom at the Fermi level.", "The resistivity times λ is 17.1 × 10⁻¹⁶ Ω m² along c, 19.8 along a and 61.3 along b, with a harmonic mean of 23.9."]}, "run_times": {"this_property": ["r²SCAN single point with band energies (8 atoms, 196 k-points, bands at 65 k-points): 26 s on 4 vCPUs (AMD EPYC).", "r²SCAN single point with band energies, 9 runs (8 atoms, 196 k-points): from 14 s (bands at 172 k-points) to 54 s (bands at 1,400 k-points) on 16 vCPUs (AMD EPYC), summing to 5.0 min.", "BoltzTraP2, band interpolation and Boltzmann transport, 5 runs (8 atoms, 5 bands): from 3 s (65 irreducible k-points) to 51 s (2,800 irreducible k-points) on 4 vCPUs, summing to 70 s.", "Together these used 86 vCPU-minutes."]}}